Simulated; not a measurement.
{"formula": "CuHg2AlSe4", "space_group": "I-4", "property": "point defect", "of": {"defect": "Si on Al's site"}, "method": {"name": "r²SCAN+rVV10 supercell at one k-point, searched from several starting structures in PBEsol, corrected for its size, and set against HSE06's band edges", "program": "VASP 6.6.1, with our DFT code for the band edges and the permittivity, and pydefect 0.10.1 for the correction", "known_error": "Twenty donors' levels were 0.15 eV from measured ones on average, but the seven deeper than 0.1 eV were 0.4 off and the worst 1.4; formation energies were 0.5 eV off for Schottky and Frenkel pairs, nearly all in halides, and a like calculation of neutral oxygen vacancies was 0.8 eV off."}, "notes": ["Charges from +1 to −1 were calculated, in a supercell of 48 atoms whose images lie 10.9 Å apart. There, at one mean-value k-point, away from Γ, VASP relaxed eleven defect structures with PBEsol, and then, with r²SCAN+rVV10, the best at each charge that the defect held. A relaxation stops, often at its first step in the second functional, once it is predicted to gain under 4 meV more in the first or 8 meV in the second, and that gain is counted. One that runs out of steps may have up to 50 meV left. The size correction (after Kumagai and Oba) uses a static permittivity of 16.1 to 18.8 by axis, from our DFT code's perturbation theory with r²SCAN. That functional gives this crystal a direct gap of only 0.18 eV, so the permittivity is a rough one, from a coarse k-mesh that avoids the points of high symmetry.", "The remaining notes are on the crystal's structure and ground state.", "r²SCAN+rVV10 puts Cu's and Ag's filled d levels too high, so such a compound's gap is typically 0.6 to 1.1 eV too narrow, and can close."], "caution": "Some of these results are doubtful; see the notes after them.", "structure": {"cell": {"a": 5.887, "c": 11.466}, "sites": [["Cu", "2a", 0, 0, 0], ["Hg", "2b", 0, 0, 0.5], ["Hg", "2c", 0, 0.5, 0.25], ["Al", "2d", 0, 0.5, 0.75], ["Se", "8g", 0.21, 0.2506, 0.8758]], "relaxed_in": "r²SCAN+rVV10", "starting_structure": "a calculated one from the Alexandria database"}, "values": {"host_band_gap_eV": 0.87, "stable_charges": [1, 0], "transition_levels": [{"charges": "+1/0", "above_valence_band_eV": 0.87, "below_conduction_band_eV": 0.0, "kind": "shallow donor"}], "formation_energy_with_fermi_level_at_valence_band_top_eV": {"+1": -0.46, "0": 0.41}, "formation_energy_with_fermi_level_in_mid_gap_eV": -0.02, "growth_for_these_energies": {"favours_the_defect": "most", "chemical_potentials_from_elements_at_0_K_eV": {"Si": -0.56, "Al": -1.86}, "in_equilibrium_with": ["the phases into which the crystal would decompose, in its place", "elemental Hg", "solid HgSe from the Materials Project", "solid CuAlSe₂ from the Materials Project", "solid Hg₂SiSe₄ (structure by analogy)", "solid Cu₂HgSiSe₄ from the Materials Project"]}}, "ground_state": {"method": "r²SCAN+rVV10", "program": "our DFT code", "energy_above_hull_meV_per_atom": 7, "magnetic_order": "none"}, "notes_on_the_results": {"notes": ["Aligned by the mean electrostatic potential, HSE06's valence-band top lies 0.49 eV below r²SCAN+rVV10's, and its conduction-band bottom 0.23 eV above r²SCAN+rVV10's, whose gap is 0.16 eV with the supercell's settings. These values leave out spin–orbit coupling, which narrows the ground state's gap by 0.05 eV. Unless it is said below, a deep level stays put while those edges move, so its depth changes by that edge's shift.", "The level (+1/0) is shallow: no deeper state of its electron was found by a search that began in PBEsol, and a hydrogen-like model with a calculated band mass of 0.075 free-electron masses binds it by under 0.01 eV.", "At a charge of +1, it has 4 Se at 2.31 Å, where Al had 4 Se at 2.40 Å.", "These energies put the crystal 7 meV per atom above its competing phases of other formulas, which is within the functional's error, so it is taken as level with them, which narrows the chemical potentials' range or fixes them.", "At a charge of −1 the extra electrons spread widely from each of the search's usual starting structures that settled in PBEsol, whose conduction band lies too low. So four distorted starting structures were relaxed again at a k-point where that band lies 0.45 eV higher. The lowest structure that kept those electrons localised was relaxed in r²SCAN+rVV10 at the usual k-point, and kept them there too.", "With the Fermi level at the valence-band top, the formation energy is 3.01 eV at a charge of −1. By these runs that charge is never stable, and in a larger cell the defect may not keep it.", "With the Fermi level less than 0.46 eV above the valence-band top its energy is below zero, so it would form until it had pushed the Fermi level back.", "With so narrow a gap in r²SCAN the bands are far from parabolic, so the band mass is rough, and so is a shallow level's depth. Only the nearest neighbours are listed, so longer bonds may be left out."]}, "run_times": {"this_property": ["Our DFT code, r²SCAN single point, 2 runs (8 atoms): 8 s (4×4×4 k-mesh) and 17 s (200 k-points) on 4 vCPUs (AMD EPYC).", "Our DFT code, r²SCAN single point with band energies, 4 runs (8 atoms): from 13 s (128 k-points, bands at 3 k-points) to 29 s (128 k-points, bands at 97 k-points) on 4 vCPUs (AMD EPYC), summing to 69 s.", "Our DFT code, HSE06 single point with band energies, 2 runs (8 atoms, 75 k-points): 59 s (bands at 1 k-point) and 81 s (bands at 3 k-points) on 16 vCPUs (AMD EPYC).", "Our DFT code, HSE06 single point (8 atoms, 75 k-points): 58 s on 16 vCPUs (AMD EPYC).", "Our DFT code, r²SCAN DFPT permittivity and Born charges with their ground state (8 atoms, 4×4×4 k-mesh): 3.1 min on 16 vCPUs (AMD EPYC).", "Our DFT code, r²SCAN DFPT Γ-point phonons with their ground state (8 atoms, 4×4×4 k-mesh): 12 min on 16 vCPUs (AMD EPYC).", "pydefect, finite-size charge corrections, 11 runs: 2 s each on 4 vCPUs (Intel Xeon), summing to 22 s.", "Its runs, timed or not, include those on the perfect crystal, and any on an element, but not those behind its hull of competing phases."]}}